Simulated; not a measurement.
{"formula": "NaMnAs2O7", "space_group": "C2", "property": "magnetic ground state among collinear orders", "method": {"name": "r²SCAN+U (U = 1.7 eV on Mn)", "program": "dft", "known_error": "On oxides and halides with a U in our tests, it told rightly whether a magnet has a net moment or is an antiferromagnet in 158 of 184, missed measured ordered moments by 0.3 μB on average, and gave an order to 10 of 11 that really have none. Its competing phases and elements may have used any of our builds. Put on one zero, their energies agreed within 0.13 meV per atom in nine of ten, but about one magnetic run in fifty ended in another state."}, "notes": ["The moments are spins alone, and a site's is that within a sphere whose radius is about 0.4 of its atom's shortest bond.", "In our tests on oxides, the gap in r²SCAN with a U missed measured ones by 0.5 eV on average, and was about as often too wide as too narrow."], "caution": "Some of these results are doubtful; see the notes after them.", "values": {"magnetic_order": "antiferromagnetic", "kind_of_order_is_decided_in_this_method": true, "net_moment_μB_per_formula_unit": 0.0, "site_moments_μB": {"Mn": [3.35, -3.35]}, "list_of_orders": [{"order": "the ground state's order (spins opposed in all of the Mn–Mn pairs at 4.71 Å and all at 5.45 Å)", "energy_meV_per_magnetic_atom": -2.7}, {"order": "spins opposed in all of the Mn–Mn pairs at 4.71 Å and half at 5.45 Å", "energy_meV_per_magnetic_atom": -0.7}, {"order": "spins opposed in none of the Mn–Mn pairs at 4.71 Å and half at 5.45 Å", "energy_meV_per_magnetic_atom": -0.4}, {"order": "parallel spins", "energy_meV_per_magnetic_atom": 0}]}, "structure": {"cell": {"a": 6.714, "b": 8.578, "c": 4.71, "beta": 98.91}, "sites": [["Na", "2a", 0, 0, 0], ["Mn", "2a", 0, 0.6179, 0], ["As", "4c", 0.2232, 0.2796, 0.4152], ["O", "2b", 0, 0.1963, 0.5], ["O", "4c", 0.1218, 0.7924, 0.2725], ["O", "4c", 0.1797, 0.4468, 0.2423], ["O", "4c", 0.2215, 0.6292, 0.7949]], "relaxed_in": "r²SCAN+U (U = 1.7 eV on Mn)", "starting_structure": "a calculated one from the Alexandria database"}, "ground_state": {"method": "r²SCAN+U", "program": "dft", "energy_above_hull_meV_per_atom": 0}, "notes_on_the_results": {"notes": ["By their coarse meshes of k-points, the list's energies can be several meV off.", "Spins are opposed in all of the Mn–Mn pairs at 4.71 Å and in all at 5.45 Å.", "This is the lowest state found from six collinear starts. The list's distances and energies, per Mn, are from rougher runs with fewer k-points, on the structure relaxed from parallel spins. With the full k-points, and relaxed only where that promised a gain, this state lies 2.7 meV per Mn below parallel spins. Relaxing this order promised next to no gain, so its structure is the one to which the parallel start relaxed. The list leaves out further states, from +0.2 up.", "The electrons with a U may settle in several states, and this is the lowest that a search found in this cell."]}}